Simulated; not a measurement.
{"material": "TiSe on 6H-SiC(000-1)", "family": "contacts to silicon carbide", "design": {"semiconductor": "6H-SiC", "face": "(000-1)", "contact": "TiSe"}, "name": "TiSe on 6H-SiC(000-1)", "semiconductor": "6H-SiC", "semiconductor_face": "(000-1)", "contact": "TiSe", "contact_structure": "relaxed from COD 1538229", "contact_space_group": "Pnma", "spin": "none, so any magnetic order is left out", "terminating_element": null, "segregated_element": null, "method": "Periodic cells of alternating semiconductor and contact, each with two interfaces and its own orientation of the contact, which takes the strain. The learned potential PET-MAD chose each cell's endings and arrangement. Our DFT code then relaxed all but the semiconductor's middle in r²SCAN (PAW, 480 eV). A barrier joins r²SCAN's Fermi level to the bulk's HSE06 band edges through the electrostatic potential in that middle, with spin–orbit coupling in the valence edge. It is the named face's, and the interface energy is the mean of that face's and the opposite one's. The interface energy is against the bulk semiconductor and the strained contact, whose strain energy is the learned potential's, at the chemical potentials given, which are in the middle of any range that is left free, and against the pure element for any added atoms. That with no reservoir has each cell at the potentials that favour it least, of those that the two crystals allow. A relaxation has settled once its forces are under 0.12 eV/Å and the next step promises under 0.03 eV, or once they are under 0.35 eV/Å and two steps have gained under 0.03 eV.", "check_against_measurements": {"summary": "This method failed its comparison with measurements on such contacts. Against 8 published barriers of cleanly laid or reacted contacts on bare 6H-SiC, it was 0.39 eV off (root mean square), and 0.18 eV too high on average. Seven more, on oxygen-covered 3C-SiC, were 0.71 eV too low. Over all 15, the difference between two contacts was 0.51 eV off, which is worse than the 0.41 eV of predicting none, and had the right sign in only 12 of 23 pairs that differ by 0.2 eV or more. Most compounds, and interface energies, are unchecked. The calculated gaps are 0.11 to 0.14 eV under the measured ones in Hara's thesis (Kyoto University). So these values are this method's, and aren't known to be a real contact's.", "properties": {}}, "notes": ["on this polar face the barrier is rough, as the potential's slope in the semiconductor's middle is followed in a straight line to the face", "every interface is clean and at 0 K; the search lets the outer 3 to 4 Å of each crystal mix, which for a reactive metal can take up most or all of the contact, as that may be only 11 Å thick", "the search is short and can miss the lowest arrangement, and the barriers have no image lowering or band bending", "the k-mesh is shifted to leave out the zone's centre, so states at a band's very edge aren't sampled; a negative barrier means that the Fermi level lies in the band, and its size is rough", "VASP supplied the band edges' small steps from the k-mesh to the true extrema, and the spin–orbit shift", "the search could add or remove outer atoms, so the element that meets the contact needn't be the one that usually ends this face"], "electron_barrier_eV": 1.63, "hole_barrier_eV": 1.28, "hse06_band_gap_eV": 2.91, "interface_energy_J_per_m2": 1.99, "interface_energy_with_no_reservoir_J_per_m2": 2.3, "values_are": "means over the cells", "cells_without_a_result": 0, "barrier_standard_error_eV": 0.19, "barrier_standard_error_is": "from the 0.27 eV by which such a contact's cells usually scatter", "chemical_potentials_against_the_elements_eV": {"Si": -0.36, "C": -0.36, "Ti": -1.27, "Se": -1.27}, "cells": [{"contact_face": "(100)", "contact_strains_percent": [2.1, -1.4], "area_angstrom2": 65.6, "formula": "C72Se24Si72Ti21", "electron_barrier_eV": 1.79, "hole_barrier_eV": 1.12, "interface_energy_J_per_m2": 1.91, "rough_electron_barrier_at_the_opposite_face_eV": 0.1, "k_mesh": [4, 4, 1], "largest_force_eV_per_angstrom": 0.099, "relaxation_settled": true, "thickest_mixed_layer_angstrom": 0.0, "contact_atoms": 45, "contact_atoms_over_3.6_angstrom_from_the_semiconductors": 28, "structure_from_the_learned_potential": {"lattice_angstrom": [[6.153, 0.0, 0.0], [0.0, 10.658, 0.0], [-1.832, 0.872, 35.686]], "species": ["Se", "Se", "Se", "Ti", "Ti", "Ti", "Ti", "Ti", "Ti", "Se", "Se", "Se", "Se", "Se", "Se", "Si", "Si", "Si", "Si", "Si", "Si", "Si", "Si", "C", "C", "C", "C", "C", "C", "C", "C", "Si", "Si", "Si", "Si", "Si", "Si", "Si", "Si", "C", "C", "C", "C", "C", "C", "C", "C", "Si", "Si", "Si", "Si", "Si", "Si", "Si", "Si", "C", "C", "C", "C", "C", "C", "C", "C", "Si", "Si", "Si", "Si", "Si", "Si", "Si", "Si", "C", "C", "C", "C", "C", "C", "C", "C", "Si", "Si", "Si", "Si", "Si", "Si", "Si", "Si", "C", "C", "C", "C", "C", "C", "C", "C", "Si", "Si", "Si", "Si", "Si", "Si", "Si", "Si", "C", "C", "C", "C", "C", "C", "C", "C", "Si", "Si", "Si", "Si", "Si", "Si", "Si", "Si", "C", "C", "C", "C", "C", "C", "C", "C", "Si", "Si", "Si", "Si", "Si", "Si", "Si", "Si", "C", "C", "C", "C", "C", "C", "C", "C", "Si", "Si", "Si", "Si", "Si", "Si", "Si", "Si", "C", "C", "C", "C", "C", "C", "C", "C", "Ti", "Ti", "Ti", "Se", "Se", "Se", "Se", "Se", "Se", "Ti", "Ti", "Ti", "Ti", "Ti", "Ti", "Se", "Se", "Se", "Se", "Se", "Se", "Ti", "Ti", "Ti", "Ti", "Ti", "Ti", "Se", "Se", "Se"], "cartesian_positions_angstrom": [[0.521, 4.429, -15.679], [0.647, 8.034, -15.608], [0.655, 0.837, -15.599], [4.533, 1.055, -14.253], [4.526, 7.813, -14.246], [1.843, 6.094, -14.239], [1.848, 2.786, -14.219], [4.466, 4.424, -13.979], [1.556, 9.79, -13.291], [5.836, 2.497, -12.7], [5.848, 6.344, -12.703], [5.3, 9.774, -12.697], [2.7, 7.707, -12.576], [2.754, 1.172, -12.566], [2.374, 4.464, -12.528], [1.534, 9.78, -10.565], [4.601, 4.436, -10.458], [6.113, 7.044, -10.372], [6.132, 1.847, -10.365], [4.676, 9.761, -10.36], [3.05, 7.169, -10.301], [1.605, 4.434, -10.286], [3.044, 1.733, -10.288], [0.034, 8.836, -9.812], [4.628, 0.891, -9.802], [4.563, 6.21, -9.78], [0.016, 3.604, -9.771], [1.48, 0.882, -9.78], [1.532, 6.221, -9.774], [3.089, 8.946, -9.784], [3.11, 3.51, -9.726], [0.012, 8.865, -7.887], [1.515, 0.887, -7.868], [3.084, 8.908, -7.873], [4.596, 6.215, -7.861], [4.623, 0.887, -7.858], [0.004, 3.57, -7.853], [1.535, 6.223, -7.843], [3.092, 3.537, -7.832], [4.616, 7.997, -7.27], [1.552, 8.001, -7.265], [3.071, 0.018, -7.266], [6.148, 10.641, -7.266], [6.145, 5.342, -7.257], [1.535, 2.663, -7.254], [3.07, 5.321, -7.253], [4.634, 2.66, -7.25], [6.15, 5.334, -5.341], [1.543, 7.997, -5.347], [-0.001, -0.007, -5.348], [1.537, 2.663, -5.342], [3.075, 5.328, -5.339], [4.617, 7.996, -5.352], [3.076, 10.664, -5.347], [4.622, 2.662, -5.338], [4.613, 6.219, -4.73], [6.155, 8.878, -4.731], [4.617, 0.886, -4.729], [6.155, 3.556, -4.727], [1.537, 6.219, -4.73], [3.079, 8.886, -4.734], [1.535, 0.886, -4.731], [3.079, 3.55, -4.729], [4.615, 6.217, -2.831], [6.153, 8.882, -2.831], [4.615, 0.888, -2.831], [6.153, 3.553, -2.831], [1.538, 6.217, -2.831], [3.077, 8.882, -2.831], [1.538, 0.888, -2.831], [3.077, 3.553, -2.831], [3.077, 7.105, -2.204], [4.615, 9.77, -2.204], [3.077, 1.776, -2.204], [4.615, 4.441, -2.204], [6.153, 7.105, -2.204], [1.538, 9.77, -2.204], [6.153, 1.776, -2.204], [1.538, 4.441, -2.204], [3.077, 7.105, -0.317], [4.615, 9.77, -0.317], [3.077, 1.776, -0.317], [4.615, 4.441, -0.317], [6.153, 7.105, -0.317], [1.538, 9.77, -0.317], [6.153, 1.776, -0.317], [1.538, 4.441, -0.317], [6.153, 5.329, 0.307], [1.538, 7.993, 0.307], [0.0, 0.0, 0.307], [1.538, 2.664, 0.307], [3.077, 5.329, 0.307], [4.615, 7.993, 0.307], [3.077, 10.658, 0.307], [4.615, 2.664, 0.307], [6.153, 5.329, 2.2], [1.538, 7.993, 2.2], [0.0, 0.0, 2.2], [1.538, 2.664, 2.2], [3.077, 5.329, 2.2], [4.615, 7.993, 2.2], [3.077, 10.658, 2.2], [4.615, 2.664, 2.2], [3.077, 7.105, 2.831], [4.615, 9.77, 2.831], [3.077, 1.776, 2.831], [4.615, 4.441, 2.831], [6.153, 7.105, 2.831], [1.538, 9.77, 2.831], [6.153, 1.776, 2.831], [1.538, 4.441, 2.831], [3.075, 7.106, 4.73], [4.614, 9.763, 4.723], [3.078, 1.773, 4.728], [4.614, 4.446, 4.713], [6.152, 7.102, 4.733], [1.539, 9.763, 4.723], [6.154, 1.769, 4.718], [1.541, 4.446, 4.714], [4.608, 6.211, 5.357], [6.153, 8.884, 5.351], [4.62, 0.879, 5.352], [6.154, 3.553, 5.319], [1.541, 6.211, 5.358], [3.075, 8.884, 5.355], [1.537, 0.879, 5.352], [3.079, 3.561, 5.339], [-0.002, 3.559, 7.186], [3.081, 3.583, 7.222], [4.622, 0.871, 7.244], [1.539, 0.872, 7.245], [0.001, 8.869, 7.247], [4.598, 6.205, 7.261], [1.543, 6.206, 7.264], [3.073, 8.883, 7.255], [1.539, 2.67, 7.777], [4.621, 2.662, 7.79], [4.618, 7.984, 7.83], [1.531, 7.981, 7.839], [6.144, 5.308, 7.842], [3.081, 0.021, 7.88], [0.004, 10.648, 7.916], [3.07, 5.326, 7.941], [1.576, 2.704, 9.624], [4.618, 2.686, 9.648], [4.538, 8.021, 9.729], [1.595, 8.005, 9.751], [6.142, 5.272, 9.742], [3.087, 10.591, 9.811], [0.004, 10.574, 9.86], [3.062, 5.341, 9.959], [3.068, 8.878, 10.299], [0.015, 3.495, 10.329], [3.103, 3.489, 10.373], [1.544, 0.966, 10.4], [6.151, 8.785, 10.403], [4.659, 6.242, 10.408], [1.445, 6.228, 10.417], [4.639, 0.945, 10.444], [6.083, 7.128, 11.662], [0.096, 2.014, 11.701], [3.07, 1.865, 11.752], [1.803, 3.517, 13.29], [1.89, -0.025, 13.358], [1.898, 7.1, 13.461], [4.934, 8.836, 13.647], [4.933, 5.319, 13.658], [4.84, 1.744, 13.788], [0.043, -0.102, 15.076], [0.035, 3.571, 15.072], [-0.031, 7.086, 15.06], [2.644, 5.265, 15.018], [2.66, 8.896, 15.049], [2.521, 1.778, 15.033], [3.866, -0.01, 16.569], [3.856, 3.5, 16.541], [3.843, 7.101, 16.568], [0.81, 8.85, 16.844], [0.785, 1.752, 16.852], [0.786, 5.303, 16.824], [3.131, 8.89, 18.323], [3.129, 1.736, 18.332], [3.119, 5.292, 18.214], [5.687, -0.018, 18.336], [5.648, 3.495, 18.326], [5.659, 7.102, 18.33], [1.803, -0.023, 19.813], [1.856, 3.601, 19.729], [1.866, 7.011, 19.729]]}, "structure_relaxed_in_r2scan": {"lattice_angstrom": [[6.153, 0.0, 0.0], [0.0, 10.658, 0.0], [-1.902, 0.871, 35.683]], "species": ["Se", "Se", "Se", "Ti", "Ti", "Ti", "Ti", "Ti", "Ti", "Se", "Se", "Se", "Se", "Se", "Se", "Si", "Si", "Si", "Si", "Si", "Si", "Si", "Si", "C", "C", "C", "C", "C", "C", "C", "C", "Si", "Si", "Si", "Si", "Si", "Si", "Si", "Si", "C", "C", "C", "C", "C", "C", "C", "C", "Si", "Si", "Si", "Si", "Si", "Si", "Si", "Si", "C", "C", "C", "C", "C", "C", "C", "C", "Si", "Si", "Si", "Si", "Si", "Si", "Si", "Si", "C", "C", "C", "C", "C", "C", "C", "C", "Si", "Si", "Si", "Si", "Si", "Si", "Si", "Si", "C", "C", "C", "C", "C", "C", "C", "C", "Si", "Si", "Si", "Si", "Si", "Si", "Si", "Si", "C", "C", "C", "C", "C", "C", "C", "C", "Si", "Si", "Si", "Si", "Si", "Si", "Si", "Si", "C", "C", "C", "C", "C", "C", "C", "C", "Si", "Si", "Si", "Si", "Si", "Si", "Si", "Si", "C", "C", "C", "C", "C", "C", "C", "C", "Si", "Si", "Si", "Si", "Si", "Si", "Si", "Si", "C", "C", "C", "C", "C", "C", "C", "C", "Ti", "Ti", "Ti", "Se", "Se", "Se", "Se", "Se", "Se", "Ti", "Ti", "Ti", "Ti", "Ti", "Ti", "Se", "Se", "Se", "Se", "Se", "Se", "Ti", "Ti", "Ti", "Ti", "Ti", "Ti", "Se", "Se", "Se"], "cartesian_positions_angstrom": [[0.556, 4.435, -15.642], [0.688, 8.09, -15.606], [0.709, 0.815, -15.604], [4.575, 0.912, -14.286], [4.564, 7.963, -14.293], [1.837, 6.186, -14.26], [1.871, 2.725, -14.245], [4.551, 4.404, -13.586], [1.525, 9.762, -13.288], [5.853, 2.419, -12.723], [5.854, 6.42, -12.726], [5.309, 9.778, -12.652], [2.735, 7.738, -12.591], [2.772, 1.118, -12.59], [2.302, 4.482, -12.568], [1.525, 9.768, -10.556], [4.61, 4.433, -10.546], [6.118, 7.061, -10.372], [6.137, 1.824, -10.367], [4.649, 9.756, -10.338], [3.061, 7.154, -10.313], [1.589, 4.433, -10.307], [3.046, 1.736, -10.313], [0.017, 8.847, -9.785], [4.622, 0.886, -9.778], [4.579, 6.2, -9.79], [0.005, 3.587, -9.785], [1.495, 0.877, -9.776], [1.532, 6.22, -9.769], [3.074, 8.921, -9.762], [3.108, 3.521, -9.759], [0.007, 8.864, -7.882], [1.518, 0.882, -7.877], [3.075, 8.898, -7.87], [4.6, 6.209, -7.88], [4.619, 0.885, -7.861], [0.0, 3.563, -7.876], [1.533, 6.219, -7.857], [3.089, 3.538, -7.864], [4.611, 7.988, -7.261], [1.544, 7.992, -7.252], [3.07, 0.01, -7.255], [6.147, 10.641, -7.255], [6.145, 5.332, -7.256], [1.536, 2.661, -7.257], [3.07, 5.318, -7.257], [4.626, 2.659, -7.25], [6.149, 5.329, -5.35], [1.54, 7.993, -5.349], [-0.002, -0.007, -5.35], [1.536, 2.663, -5.354], [3.074, 5.324, -5.351], [4.614, 7.99, -5.357], [3.073, 10.661, -5.35], [4.619, 2.662, -5.348], [4.611, 6.216, -4.729], [6.152, 8.878, -4.728], [4.614, 0.887, -4.729], [6.154, 3.554, -4.727], [1.537, 6.216, -4.73], [3.078, 8.883, -4.73], [1.534, 0.888, -4.729], [3.076, 3.55, -4.73], [4.615, 6.217, -2.831], [6.153, 8.882, -2.831], [4.615, 0.888, -2.831], [6.153, 3.553, -2.831], [1.538, 6.217, -2.831], [3.077, 8.882, -2.831], [1.538, 0.888, -2.831], [3.077, 3.553, -2.831], [3.077, 7.105, -2.204], [4.615, 9.77, -2.204], [3.077, 1.776, -2.204], [4.615, 4.441, -2.204], [6.153, 7.105, -2.204], [1.538, 9.77, -2.204], [6.153, 1.776, -2.204], [1.538, 4.441, -2.204], [3.077, 7.105, -0.317], [4.615, 9.77, -0.317], [3.077, 1.776, -0.317], [4.615, 4.441, -0.317], [6.153, 7.105, -0.317], [1.538, 9.77, -0.317], [6.153, 1.776, -0.317], [1.538, 4.441, -0.317], [6.153, 5.329, 0.307], [1.538, 7.993, 0.307], [0.0, 0.0, 0.307], [1.538, 2.664, 0.307], [3.077, 5.329, 0.307], [4.615, 7.993, 0.307], [3.077, 10.658, 0.307], [4.615, 2.664, 0.307], [6.153, 5.329, 2.2], [1.538, 7.993, 2.2], [0.0, 0.0, 2.2], [1.538, 2.664, 2.2], [3.077, 5.329, 2.2], [4.615, 7.993, 2.2], [3.077, 10.658, 2.2], [4.615, 2.664, 2.2], [3.077, 7.105, 2.831], [4.615, 9.77, 2.831], [3.077, 1.776, 2.831], [4.615, 4.441, 2.831], [6.153, 7.105, 2.831], [1.538, 9.77, 2.831], [6.153, 1.776, 2.831], [1.538, 4.441, 2.831], [3.077, 7.104, 4.734], [4.617, 9.764, 4.725], [3.08, 1.773, 4.731], [4.616, 4.446, 4.716], [6.154, 7.101, 4.738], [1.54, 9.764, 4.725], [6.156, 1.77, 4.721], [1.542, 4.445, 4.718], [4.611, 6.209, 5.359], [6.155, 8.883, 5.349], [4.623, 0.879, 5.346], [6.156, 3.552, 5.321], [1.543, 6.208, 5.359], [3.078, 8.883, 5.353], [1.538, 0.88, 5.348], [3.082, 3.56, 5.34], [0.003, 3.56, 7.196], [3.087, 3.581, 7.228], [4.625, 0.871, 7.241], [1.544, 0.872, 7.244], [0.004, 8.871, 7.25], [4.604, 6.208, 7.268], [1.547, 6.206, 7.269], [3.078, 8.883, 7.259], [1.544, 2.667, 7.783], [4.627, 2.657, 7.796], [4.625, 7.984, 7.838], [1.533, 7.98, 7.842], [6.149, 5.31, 7.857], [3.087, 0.022, 7.876], [0.008, 10.649, 7.912], [3.075, 5.325, 7.948], [1.573, 2.714, 9.63], [4.627, 2.693, 9.655], [4.545, 8.032, 9.737], [1.598, 8.021, 9.749], [6.148, 5.279, 9.758], [3.094, 10.601, 9.801], [0.008, 10.594, 9.85], [3.07, 5.344, 9.954], [3.073, 8.892, 10.314], [0.016, 3.497, 10.346], [3.108, 3.492, 10.375], [1.556, 0.968, 10.383], [6.156, 8.81, 10.407], [4.662, 6.25, 10.419], [1.459, 6.234, 10.424], [4.64, 0.943, 10.44], [6.107, 7.138, 11.625], [0.095, 1.968, 11.694], [3.076, 1.856, 11.728], [1.777, 3.505, 13.274], [1.833, -0.009, 13.335], [1.89, 7.111, 13.458], [4.915, 8.858, 13.634], [4.916, 5.339, 13.654], [4.819, 1.779, 13.782], [0.019, -0.071, 15.061], [0.023, 3.591, 15.048], [-0.057, 7.105, 15.022], [2.618, 5.234, 15.0], [2.623, 8.958, 15.034], [2.512, 1.761, 15.03], [3.819, -0.006, 16.56], [3.838, 3.516, 16.559], [3.822, 7.106, 16.56], [0.781, 8.848, 16.831], [0.759, 1.772, 16.841], [0.78, 5.327, 16.83], [3.123, 8.88, 18.312], [3.139, 1.737, 18.313], [3.12, 5.318, 18.222], [5.637, -0.008, 18.28], [5.629, 3.546, 18.346], [5.614, 7.077, 18.352], [1.78, -0.02, 19.73], [1.871, 3.609, 19.795], [1.863, 7.015, 19.789]]}}, {"contact_face": "(001)", "contact_strains_percent": [2.1, -4.7], "area_angstrom2": 65.6, "formula": "C72Se30Si72Ti29", "electron_barrier_eV": 1.47, "hole_barrier_eV": 1.44, "interface_energy_J_per_m2": 2.08, "rough_electron_barrier_at_the_opposite_face_eV": 0.42, "k_mesh": [4, 4, 1], "largest_force_eV_per_angstrom": 0.094, "relaxation_settled": true, "thickest_mixed_layer_angstrom": 0.0, "contact_atoms": 59, "contact_atoms_over_3.6_angstrom_from_the_semiconductors": 43, "structure_from_the_learned_potential": {"lattice_angstrom": [[6.153, 0.0, 0.0], [0.0, 10.658, 0.0], [-1.272, 2.812, 39.05]], "species": ["Se", "Se", "Se", "Ti", "Ti", "Ti", "Ti", "Ti", "Ti", "Se", "Se", "Se", "Se", "Se", "Se", "Si", "Si", "Si", "Si", "Si", "Si", "Si", "Si", "C", "C", "C", "C", "C", "C", "C", "C", "Si", "Si", "Si", "Si", "Si", "Si", "Si", "Si", "C", "C", "C", "C", "C", "C", "C", "C", "Si", "Si", "Si", "Si", "Si", "Si", "Si", "Si", "C", "C", "C", "C", "C", "C", "C", "C", "Si", "Si", "Si", "Si", "Si", "Si", "Si", "Si", "C", "C", "C", "C", "C", "C", "C", "C", "Si", "Si", "Si", "Si", "Si", "Si", "Si", "Si", "C", "C", "C", "C", "C", "C", "C", "C", "Si", "Si", "Si", "Si", "Si", "Si", "Si", "Si", "C", "C", "C", "C", "C", "C", "C", "C", "Si", "Si", "Si", "Si", "Si", "Si", "Si", "Si", "C", "C", "C", "C", "C", "C", "C", "C", "Si", "Si", "Si", "Si", "Si", "Si", "Si", "Si", "C", "C", "C", "C", "C", "C", "C", "C", "Si", "Si", "Si", "Si", "Si", "Si", "Si", "Si", "C", "C", "C", "C", "C", "C", "C", "C", "Ti", "Ti", "Ti", "Ti", "Ti", "Se", "Se", "Se", "Se", "Se", "Se", "Ti", "Ti", "Ti", "Ti", "Ti", "Ti", "Se", "Se", "Se", "Se", "Se", "Se", "Ti", "Ti", "Ti", "Ti", "Ti", "Ti", "Se", "Se", "Se", "Se", "Se", "Se", "Ti", "Ti", "Ti", "Ti", "Ti", "Ti", "Se", "Se", "Se"], "cartesian_positions_angstrom": [[2.627, 4.385, -15.405], [2.727, 0.794, -15.363], [2.717, 7.995, -15.315], [0.956, 9.757, -14.603], [0.983, 2.522, -14.591], [1.007, 6.215, -14.54], [4.188, 6.095, -14.24], [4.151, 2.697, -14.214], [4.315, 9.66, -13.41], [5.668, 4.391, -13.098], [5.726, 1.033, -12.999], [5.784, 7.699, -12.931], [2.128, 9.771, -12.435], [2.463, 2.655, -12.405], [2.616, 6.074, -12.361], [4.589, 9.746, -10.597], [6.13, 1.723, -10.438], [1.619, 4.463, -10.417], [6.14, 7.15, -10.377], [4.673, 4.436, -10.417], [3.03, 1.826, -10.316], [3.026, 7.078, -10.301], [1.571, 9.762, -10.254], [0.059, 3.526, -9.858], [4.571, 0.876, -9.855], [4.621, 6.222, -9.812], [6.137, 8.912, -9.8], [1.515, 0.895, -9.752], [3.107, 8.854, -9.746], [3.133, 3.601, -9.718], [1.481, 6.22, -9.709], [4.602, 0.883, -7.906], [6.144, 8.889, -7.875], [0.02, 3.541, -7.895], [3.09, 8.871, -7.851], [4.62, 6.213, -7.863], [1.526, 0.898, -7.845], [3.098, 3.578, -7.835], [1.513, 6.22, -7.826], [4.632, 2.658, -7.279], [6.138, 0.006, -7.27], [3.073, 10.658, -7.269], [1.553, 2.674, -7.258], [6.141, 5.31, -7.255], [4.626, 7.986, -7.255], [1.531, 8.004, -7.254], [3.075, 5.349, -7.246], [6.149, 5.321, -5.34], [1.536, 8.0, -5.344], [-0.006, 0.001, -5.35], [1.542, 2.668, -5.343], [3.078, 5.337, -5.336], [4.62, 7.991, -5.342], [3.078, 10.659, -5.35], [4.624, 2.66, -5.354], [4.617, 6.217, -4.723], [6.152, 8.885, -4.727], [4.613, 0.888, -4.73], [6.156, 3.549, -4.726], [1.534, 6.219, -4.729], [3.078, 8.882, -4.731], [1.537, 0.888, -4.735], [3.084, 3.554, -4.734], [4.615, 6.217, -2.831], [6.153, 8.882, -2.831], [4.615, 0.888, -2.831], [6.153, 3.553, -2.831], [1.538, 6.217, -2.831], [3.077, 8.882, -2.831], [1.538, 0.888, -2.831], [3.077, 3.553, -2.831], [3.077, 7.105, -2.204], [4.615, 9.77, -2.204], [3.077, 1.776, -2.204], [4.615, 4.441, -2.204], [6.153, 7.105, -2.204], [1.538, 9.77, -2.204], [6.153, 1.776, -2.204], [1.538, 4.441, -2.204], [3.077, 7.105, -0.317], [4.615, 9.77, -0.317], [3.077, 1.776, -0.317], [4.615, 4.441, -0.317], [6.153, 7.105, -0.317], [1.538, 9.77, -0.317], [6.153, 1.776, -0.317], [1.538, 4.441, -0.317], [6.153, 5.329, 0.307], [1.538, 7.993, 0.307], [0.0, 0.0, 0.307], [1.538, 2.664, 0.307], [3.077, 5.329, 0.307], [4.615, 7.993, 0.307], [3.077, 10.658, 0.307], [4.615, 2.664, 0.307], [6.153, 5.329, 2.2], [1.538, 7.993, 2.2], [0.0, 0.0, 2.2], [1.538, 2.664, 2.2], [3.077, 5.329, 2.2], [4.615, 7.993, 2.2], [3.077, 10.658, 2.2], [4.615, 2.664, 2.2], [3.077, 7.105, 2.831], [4.615, 9.77, 2.831], [3.077, 1.776, 2.831], [4.615, 4.441, 2.831], [6.153, 7.105, 2.831], [1.538, 9.77, 2.831], [6.153, 1.776, 2.831], [1.538, 4.441, 2.831], [3.078, 7.106, 4.724], [4.618, 9.766, 4.724], [3.076, 1.766, 4.72], [4.615, 4.443, 4.711], [6.152, 7.107, 4.72], [1.54, 9.763, 4.725], [6.153, 1.772, 4.722], [1.534, 4.443, 4.706], [4.618, 6.215, 5.351], [6.155, 8.882, 5.362], [4.618, 0.879, 5.361], [6.153, 3.556, 5.335], [1.534, 6.215, 5.342], [3.082, 8.882, 5.359], [1.535, 0.878, 5.358], [3.071, 3.551, 5.317], [3.062, 3.552, 7.182], [6.152, 3.566, 7.215], [1.526, 6.211, 7.227], [1.532, 0.875, 7.249], [4.627, 6.214, 7.244], [4.616, 0.88, 7.255], [3.092, 8.881, 7.254], [0.002, 8.874, 7.258], [4.6, 2.681, 7.787], [3.067, 5.32, 7.817], [1.534, 2.66, 7.817], [1.551, 7.98, 7.846], [4.626, 7.982, 7.874], [3.072, 0.011, 7.889], [0.006, 5.322, 7.889], [0.0, 10.648, 7.927], [4.551, 2.732, 9.647], [3.088, 5.32, 9.682], [1.537, 2.706, 9.694], [1.618, 7.99, 9.733], [4.631, 7.947, 9.795], [3.079, 0.02, 9.804], [6.135, 5.272, 9.834], [0.015, 10.568, 9.863], [6.126, 3.48, 10.338], [3.127, 8.902, 10.349], [4.597, 0.993, 10.364], [4.594, 6.162, 10.403], [3.032, 3.572, 10.4], [0.055, 8.776, 10.44], [1.561, 6.197, 10.454], [1.531, 0.942, 10.485], [6.008, 1.938, 11.692], [3.009, 1.92, 12.008], [0.458, 7.294, 12.0], [2.973, 5.452, 12.192], [2.862, 8.927, 12.396], [4.592, 3.68, 13.096], [4.473, 0.074, 13.172], [4.423, 7.208, 13.233], [1.043, 5.416, 13.983], [1.132, 1.871, 13.995], [0.975, 8.976, 14.086], [2.744, 3.689, 14.762], [2.628, 7.181, 14.904], [2.69, 0.063, 14.894], [5.814, 7.173, 15.518], [5.784, 0.113, 15.53], [5.809, 3.65, 15.474], [4.076, 5.41, 16.247], [4.083, 8.966, 16.277], [4.068, 1.891, 16.227], [1.432, 7.198, 17.324], [1.452, 0.101, 17.298], [1.466, 3.646, 17.252], [5.879, 5.387, 17.975], [5.879, 9.003, 18.006], [5.877, 1.881, 17.964], [2.806, 5.408, 18.737], [2.804, 8.984, 18.76], [2.802, 1.887, 18.737], [4.535, 7.193, 19.411], [4.53, 0.116, 19.44], [4.544, 3.637, 19.434], [1.005, 5.399, 20.484], [0.999, 9.006, 20.507], [0.997, 1.872, 20.475], [2.727, 7.206, 21.178], [2.733, 0.111, 21.221], [2.731, 3.626, 21.197], [5.82, 7.178, 21.842], [5.821, 0.189, 21.952], [5.807, 3.579, 21.94], [4.142, 5.414, 22.562], [4.19, 8.986, 22.566], [4.04, 1.873, 22.693]]}, "structure_relaxed_in_r2scan": {"lattice_angstrom": [[6.153, 0.0, 0.0], [0.0, 10.658, 0.0], [-1.749, 2.319, 39.086]], "species": ["Se", "Se", "Se", "Ti", "Ti", "Ti", "Ti", "Ti", "Ti", "Se", "Se", "Se", "Se", "Se", "Se", "Si", "Si", "Si", "Si", "Si", "Si", "Si", "Si", "C", "C", "C", "C", "C", "C", "C", "C", "Si", "Si", "Si", "Si", "Si", "Si", "Si", "Si", "C", "C", "C", "C", "C", "C", "C", "C", "Si", "Si", "Si", "Si", "Si", "Si", "Si", "Si", "C", "C", "C", "C", "C", "C", "C", "C", "Si", "Si", "Si", "Si", "Si", "Si", "Si", "Si", "C", "C", "C", "C", "C", "C", "C", "C", "Si", "Si", "Si", "Si", "Si", "Si", "Si", "Si", "C", "C", "C", "C", "C", "C", "C", "C", "Si", "Si", "Si", "Si", "Si", "Si", "Si", "Si", "C", "C", "C", "C", "C", "C", "C", "C", "Si", "Si", "Si", "Si", "Si", "Si", "Si", "Si", "C", "C", "C", "C", "C", "C", "C", "C", "Si", "Si", "Si", "Si", "Si", "Si", "Si", "Si", "C", "C", "C", "C", "C", "C", "C", "C", "Si", "Si", "Si", "Si", "Si", "Si", "Si", "Si", "C", "C", "C", "C", "C", "C", "C", "C", "Ti", "Ti", "Ti", "Ti", "Ti", "Se", "Se", "Se", "Se", "Se", "Se", "Ti", "Ti", "Ti", "Ti", "Ti", "Ti", "Se", "Se", "Se", "Se", "Se", "Se", "Ti", "Ti", "Ti", "Ti", "Ti", "Ti", "Se", "Se", "Se", "Se", "Se", "Se", "Ti", "Ti", "Ti", "Ti", "Ti", "Ti", "Se", "Se", "Se"], "cartesian_positions_angstrom": [[3.232, 4.795, -15.466], [3.19, 1.268, -15.291], [3.348, 8.5, -15.498], [1.49, 10.017, -14.792], [1.445, 3.093, -14.603], [1.588, 6.771, -14.739], [4.79, 6.61, -14.463], [4.226, 4.23, -13.128], [4.476, 10.115, -13.404], [6.481, 5.099, -13.238], [5.583, 1.727, -12.818], [6.224, 8.325, -13.243], [2.272, 10.356, -12.467], [2.309, 3.001, -12.239], [3.153, 6.556, -12.596], [4.623, 9.783, -10.608], [6.085, 1.778, -10.417], [1.575, 4.365, -10.321], [6.178, 7.114, -10.421], [4.587, 4.419, -10.486], [3.017, 1.848, -10.27], [3.112, 7.077, -10.336], [1.582, 9.783, -10.325], [-0.009, 3.536, -9.79], [4.562, 0.889, -9.82], [4.65, 6.206, -9.781], [6.168, 8.9, -9.838], [1.483, 0.907, -9.754], [3.112, 8.866, -9.802], [3.103, 3.576, -9.606], [1.558, 6.185, -9.808], [4.595, 0.885, -7.894], [6.153, 8.885, -7.918], [-0.001, 3.541, -7.877], [3.096, 8.875, -7.896], [4.634, 6.213, -7.884], [1.509, 0.903, -7.852], [3.09, 3.564, -7.784], [1.545, 6.207, -7.877], [4.627, 2.649, -7.228], [6.133, -0.005, -7.264], [3.059, 10.654, -7.272], [1.533, 2.665, -7.218], [6.162, 5.318, -7.26], [4.629, 7.992, -7.268], [1.542, 7.992, -7.282], [3.089, 5.347, -7.224], [6.157, 5.328, -5.354], [1.539, 7.995, -5.368], [-0.008, -0.002, -5.358], [1.533, 2.665, -5.336], [3.081, 5.339, -5.339], [4.622, 7.995, -5.363], [3.073, 10.656, -5.361], [4.623, 2.657, -5.341], [4.622, 6.221, -4.724], [6.156, 8.883, -4.731], [4.61, 0.883, -4.722], [6.152, 3.557, -4.714], [1.538, 6.222, -4.725], [3.079, 8.88, -4.735], [1.535, 0.884, -4.726], [3.081, 3.553, -4.721], [4.615, 6.217, -2.831], [6.153, 8.882, -2.831], [4.615, 0.888, -2.831], [6.153, 3.553, -2.831], [1.538, 6.217, -2.831], [3.077, 8.882, -2.831], [1.538, 0.888, -2.831], [3.077, 3.553, -2.831], [3.077, 7.105, -2.204], [4.615, 9.77, -2.204], [3.077, 1.776, -2.204], [4.615, 4.441, -2.204], [6.153, 7.105, -2.204], [1.538, 9.77, -2.204], [6.153, 1.776, -2.204], [1.538, 4.441, -2.204], [3.077, 7.105, -0.317], [4.615, 9.77, -0.317], [3.077, 1.776, -0.317], [4.615, 4.441, -0.317], [6.153, 7.105, -0.317], [1.538, 9.77, -0.317], [6.153, 1.776, -0.317], [1.538, 4.441, -0.317], [6.153, 5.329, 0.307], [1.538, 7.993, 0.307], [0.0, 0.0, 0.307], [1.538, 2.664, 0.307], [3.077, 5.329, 0.307], [4.615, 7.993, 0.307], [3.077, 10.658, 0.307], [4.615, 2.664, 0.307], [6.153, 5.329, 2.2], [1.538, 7.993, 2.2], [0.0, 0.0, 2.2], [1.538, 2.664, 2.2], [3.077, 5.329, 2.2], [4.615, 7.993, 2.2], [3.077, 10.658, 2.2], [4.615, 2.664, 2.2], [3.077, 7.105, 2.831], [4.615, 9.77, 2.831], [3.077, 1.776, 2.831], [4.615, 4.441, 2.831], [6.153, 7.105, 2.831], [1.538, 9.77, 2.831], [6.153, 1.776, 2.831], [1.538, 4.441, 2.831], [3.078, 7.106, 4.73], [4.618, 9.768, 4.728], [3.077, 1.767, 4.725], [4.616, 4.444, 4.718], [6.151, 7.108, 4.725], [1.54, 9.766, 4.729], [6.154, 1.773, 4.728], [1.535, 4.444, 4.712], [4.617, 6.214, 5.353], [6.155, 8.883, 5.358], [4.619, 0.882, 5.36], [6.155, 3.556, 5.336], [1.533, 6.216, 5.338], [3.082, 8.883, 5.356], [1.535, 0.879, 5.356], [3.073, 3.55, 5.318], [3.064, 3.551, 7.191], [6.154, 3.571, 7.225], [1.523, 6.21, 7.228], [1.534, 0.874, 7.255], [4.624, 6.216, 7.255], [4.618, 0.882, 7.262], [3.094, 8.88, 7.258], [0.001, 8.875, 7.263], [4.607, 2.681, 7.799], [3.058, 5.315, 7.814], [1.535, 2.658, 7.821], [1.55, 7.978, 7.841], [4.624, 7.983, 7.877], [3.076, 0.01, 7.889], [0.007, 5.324, 7.897], [0.002, 10.651, 7.923], [4.571, 2.74, 9.663], [3.076, 5.327, 9.682], [1.547, 2.711, 9.701], [1.61, 8.017, 9.727], [4.637, 7.954, 9.811], [3.084, 0.029, 9.807], [6.129, 5.306, 9.856], [0.019, 10.583, 9.863], [6.146, 3.5, 10.351], [3.118, 8.912, 10.352], [4.613, 0.995, 10.368], [4.56, 6.166, 10.38], [3.046, 3.569, 10.394], [0.055, 8.798, 10.43], [1.564, 6.222, 10.468], [1.539, 0.95, 10.479], [6.06, 1.93, 11.667], [3.084, 1.909, 12.016], [0.615, 7.376, 12.056], [3.051, 5.451, 12.185], [2.975, 8.905, 12.41], [4.662, 3.679, 13.104], [4.562, 0.078, 13.199], [4.543, 7.179, 13.234], [1.131, 5.431, 13.998], [1.215, 1.889, 13.964], [1.109, 8.989, 14.094], [2.832, 3.699, 14.762], [2.756, 7.189, 14.918], [2.78, 0.088, 14.889], [5.923, 7.173, 15.534], [5.896, 0.096, 15.542], [5.909, 3.681, 15.487], [4.177, 5.418, 16.26], [4.189, 8.97, 16.286], [4.185, 1.902, 16.221], [1.539, 7.187, 17.328], [1.549, 0.098, 17.303], [1.557, 3.646, 17.254], [5.976, 5.384, 17.973], [5.984, 8.994, 18.005], [5.98, 1.884, 17.965], [2.897, 5.408, 18.745], [2.914, 8.97, 18.743], [2.903, 1.878, 18.723], [4.631, 7.176, 19.409], [4.635, 0.113, 19.39], [4.624, 3.642, 19.419], [1.096, 5.4, 20.481], [1.113, 8.97, 20.479], [1.104, 1.911, 20.453], [2.841, 7.17, 21.176], [2.826, 0.127, 21.124], [2.835, 3.657, 21.189], [5.894, 7.122, 21.879], [5.921, 0.187, 21.859], [5.893, 3.624, 21.958], [4.174, 5.402, 22.622], [4.294, 8.999, 22.429], [4.142, 1.891, 22.592]]}}], "notes_on_the_results": {"notes": ["the search could add or remove atoms at the chemical potentials given, as if from a reservoir, and the interface energy includes what that gained; had the two crystals been their only source, with pure elements left over, the same cells would give 2.30 J/m², or less if those elements reacted in turn"]}, "run_times": ["structure search with the learned potential PET-MAD, 2 runs (189 to 203 atoms): 1,161 to 1,197 s each on 16 vCPUs (AMD EPYC).", "r²SCAN relaxation in our DFT code, 2 runs (189 to 203 atoms): 470 to 1,252 s each on 16 vCPUs (Intel Xeon).", "r²SCAN single point in our DFT code (189 atoms): 1,042 s on 16 vCPUs (Intel Xeon).", "r²SCAN single point in our DFT code (203 atoms): 231 s on 16 vCPUs (Intel Xeon)."]}